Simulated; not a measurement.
{"formula": "AgIn2PSe2", "space_group": "I-4m2", "property": "phonon spectrum", "method": {"name": "harmonic phonons by finite displacements in r²SCAN+rVV10", "program": "The DFT code for the forces and phonopy 4.13 for the dynamical matrices, with our own scripts for the force constants, their interpolation and the sums", "known_error": "In our tests of r²SCAN on insulators without moments, the highest optical frequency at Γ, without any longitudinal shift, was typically 1.3% from the measured one (91 crystals) and the entropy at 298 K 1.2% (62), with nine in ten within about 6 and 4%, but one soft polar mode was 30% too low. Those tests had phonopy's usual interpolation, and not this one, which hasn't been tested against measurement. It's least sure for the softest sound waves, which it can make too stiff or too soft, and so for the displacements, above all in layers, chains or molecules."}, "notes": ["The force constants are from frozen waves at 4 distinct wavevectors, on a superlattice that is at least 8 Å across. One further wave was calculated apart, and the interpolation doesn't use it.", "The LO–TO splitting is from Born charges and ε∞ found by perturbation theory with r²SCAN.", "The optical frequencies at Γ are without the shift of the longitudinal modes.", "On a superlattice under 10 Å across the displacements may be off by 5% or more, since it has few of the long waves on which they rest.", "The sums over the modes are given whether or not the crystal survives to each temperature, and leave out anharmonicity and thermal expansion.", "An instability between the calculated wavevectors could be missed, as could a weak one to a uniform strain.", "The Debye temperature is that of a Debye spectrum with the same mean frequency, and can lie far from the usual one, which rests on the sound waves.", "Wavevectors q are in the reciprocal axes of the conventional cell.", "The remaining notes are on the crystal's structure and ground state.", "r²SCAN+rVV10 puts Cu's and Ag's filled d levels too high, so such a compound's gap is typically 0.6 to 1.1 eV too narrow, and can close."], "structure": {"cell": {"a": 4.18, "c": 18.456}, "sites": [["Ag", "2a", 0, 0, 0], ["In", "4e", 0, 0, 0.3289], ["P", "2c", 0, 0.5, 0.25], ["Se", "4f", 0, 0.5, 0.5865]], "relaxed_in": "r²SCAN+rVV10", "starting_structure": "a calculated one, made by putting other elements into a structure from the Materials Project or the Crystallography Open Database and relaxing it with the learned potential PET-OMat"}, "values": {"has_imaginary_modes": false, "highest_frequency_cm-1": 331, "optical_frequencies_at_gamma_cm-1": [27, 27, 56, 56, 109, 119, 145, 145, 190, 196, 196, 220, 313, 313, 317], "highest_longitudinal_frequency_at_gamma_cm-1": 329, "frequencies_at_zone_boundary_cm-1": {"q = (0, 0, 1)": [19, 19, 32, 32, 54, 54, 62, 68, 133, 145, 145, 196, 196, 204, 219, 313, 313, 330], "q = (1/2, 1/2, 0)": [20, 41, 55, 62, 64, 77, 117, 132, 155, 168, 177, 194, 198, 199, 200, 317, 324, 325], "q = (1/2, 0, 1/2)": [20, 34, 44, 49, 50, 64, 102, 121, 141, 145, 170, 193, 195, 201, 212, 310, 314, 331]}, "dispersion_cm-1": {"(ζ, 0, 0)": {"ζ = 0": [0, 0, 0, 27, 27, 56, 57, 109, 119, 145, 150, 190, 196, 210, 220, 313, 317, 328], "ζ = 1/4*": [22, 32, 36, 42, 55, 71, 74, 113, 127, 145, 160, 191, 195, 209, 212, 312, 315, 330], "ζ = 1/2*": [20, 36, 44, 48, 49, 65, 102, 121, 141, 145, 170, 193, 195, 201, 212, 310, 314, 331], "ζ = 3/4*": [22, 22, 35, 35, 54, 63, 99, 102, 132, 145, 160, 194, 195, 201, 216, 312, 317, 327], "ζ = 1": [19, 19, 32, 32, 54, 54, 62, 68, 133, 145, 145, 196, 196, 204, 219, 313, 313, 330]}, "(ζ, ζ, 0)": {"ζ = 0": [0, 0, 0, 27, 27, 56, 57, 109, 119, 145, 150, 190, 196, 210, 220, 313, 317, 328], "ζ = 1/8*": [17, 25, 30, 41, 51, 63, 70, 109, 121, 151, 151, 189, 198, 210, 214, 314, 316, 328], "ζ = 1/4*": [21, 34, 35, 56, 76, 84, 95, 112, 133, 152, 162, 191, 198, 202, 211, 314, 317, 327], "ζ = 3/8*": [21, 39, 41, 58, 79, 82, 115, 122, 154, 156, 173, 193, 195, 198, 207, 316, 322, 325], "ζ = 1/2": [20, 41, 55, 62, 64, 77, 117, 132, 155, 168, 177, 194, 198, 199, 200, 317, 324, 325]}, "(0, 0, ζ)": {"ζ = 0": [0, 0, 0, 27, 27, 56, 56, 110, 119, 145, 145, 196, 196, 202, 220, 313, 313, 329], "ζ = 1/4*": [8, 8, 17, 28, 28, 56, 56, 104, 124, 145, 145, 196, 196, 202, 220, 313, 313, 329], "ζ = 1/2*": [14, 14, 29, 29, 34, 55, 55, 93, 129, 145, 145, 196, 196, 203, 220, 313, 313, 329], "ζ = 3/4*": [18, 18, 31, 31, 50, 54, 54, 80, 132, 145, 145, 196, 196, 204, 219, 313, 313, 330], "ζ = 1": [19, 19, 32, 32, 54, 54, 62, 68, 133, 145, 145, 196, 196, 204, 219, 313, 313, 330]}}, "density_of_states": {"bin_width_cm-1": 20, "percent_of_modes": [1, 13, 11, 9, 3, 7, 4, 9, 5, 12, 10, 0, 0, 0, 0, 10, 7]}, "mean_frequency_cm-1": 150, "mean_frequency_by_element_cm-1": {"Ag": 74, "In": 122, "P": 291, "Se": 147}, "debye_temperature_of_the_mean_frequency_K": 288, "widest_gap_cm-1": 90, "branch_groups": [{"branches": 11, "range_cm-1": [0, 177], "kinetic_energy_percent": {"In": 39, "Se": 31, "Ag": 27}}, {"branches": 4, "range_cm-1": [189, 220], "kinetic_energy_percent": {"Se": 65, "In": 34}}, {"branches": 3, "range_cm-1": [310, 331], "kinetic_energy_percent": {"P": 88, "In": 12}}], "zero_point_energy_meV_per_atom": 28.0, "vibrational_free_energy_meV_per_atom": {"50 K": 26, "100 K": 19, "200 K": -6, "298 K": -43, "600 K": -199, "1000 K": -465}, "vibrational_entropy_J_per_K_mol_atoms": {"50 K": 8.3, "100 K": 17.6, "200 K": 31.3, "298 K": 40.4, "600 K": 57.3, "1000 K": 69.9}, "isochoric_heat_capacity_J_per_K_mol_atoms": {"50 K": 10.1, "100 K": 16.9, "200 K": 22.0, "298 K": 23.5, "600 K": 24.6, "1000 K": 24.8}, "isochoric_specific_heat_at_298_K_J_per_g_K": 0.268, "mean_on_site_force_constant_N_per_m": {"Ag": 51, "In": 140, "P": 166, "Se": 119}, "rms_displacement_along_one_axis_at_298_K_Å": {"Ag": 0.222, "In": 0.126, "P": 0.119, "Se": 0.148}, "rms_displacement_along_one_axis_at_0_K_Å": {"Ag": 0.06, "In": 0.043, "P": 0.051, "Se": 0.048}, "rms_displacement_by_axis_at_298_K_Å": {"Ag": {"c": 0.219, "perpendicular to c": 0.223}, "In": {"c": 0.134, "perpendicular to c": 0.122}, "P": {"c": 0.128, "perpendicular to c": 0.114}, "Se": {"c": 0.132, "perpendicular to c": 0.155}}}, "ground_state": {"method": "r²SCAN+rVV10", "program": "dft", "energy_above_hull_meV_per_atom": 16, "magnetic_order": "none"}, "notes_on_the_results": {"notes": ["For the interpolation, each force constant, apart from the dipoles' part, which is summed by Ewald's method, is shared among its pair's periodic images, with weights that fall as the seventh power of their distance, and the shares are then adjusted to meet Born and Huang's conditions of rotational invariance and zero stress. That leaves the modes at the superlattice's own wavevectors as they were calculated.", "Calculated apart, the lowest mode is 22 cm⁻¹ at q = (1/5, 1/5, 0), where the interpolation gives 20.", "The zone's boundary is listed only where a wave doubles the cell. The softest mode there has 54% of its kinetic energy on Ag, 29% on Se and 15% on In, and moves the atoms mostly perpendicular to c. Ag moves furthest.", "The dispersion's lines are in the reciprocal axes of the conventional cell, and run from Γ up to the wave that doubles the primitive cell. A point with * is interpolated, which is least sure for the lowest branches, and can make a real mode imaginary, or an imaginary one real. At ζ = 0 the longitudinal modes have their shift for that direction. On a superlattice under 10 Å across, a low mode with * can be off by half or more, as one was in our test of HfVGe."]}, "run_times": {"this_property": ["r²SCAN+rVV10 single point, 2 runs (6 atoms): 16 s (400 k-points) and 28 s (512 k-points) on 4 vCPUs (AMD EPYC).", "r²SCAN+rVV10 single point, 33 runs: from 18 s (6 atoms, 512 k-points) to 4.2 min (30 atoms, 80 k-points) on 16 vCPUs (AMD EPYC), summing to 26 min.", "r²SCAN DFPT permittivity and Born charges with their ground state (6 atoms, 243 k-points, further k-points of its own for the field's response): 28 s on 16 vCPUs (AMD EPYC).", "phonopy, phonon spectrum and thermal properties from given force constants (6 atoms): 2 s on 4 vCPUs (Intel Xeon).", "phonopy, phonon spectrum and thermal properties from given force constants (6 atoms): 4 s on 1 vCPU (Intel Xeon).", "phonopy, phonon density of states from given force constants (6 atoms): 1 s on 1 vCPU (Intel Xeon).", "phonopy, phonon dispersion from given force constants (6 atoms): 1 s on 1 vCPU (Intel Xeon).", "Together these used 7.0 vCPU-hours."]}}